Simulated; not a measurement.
{"fragment": "SiCl4", "formula": "SiCl4", "covered_by": "Cl*, 6 in the cell, or 4.8 a nm²", "face": "tetragonal WSi₂(112)", "about": "Part of a network of reactions for the thermal atomic layer deposition of WSi2 on itself. The slab was cut from the crystal at rev-vdW-DF2's lattice (a = 3.226, c = 7.858 Å), and is 8.4 Å thick, with its lowest 57% of atoms held and Si outermost. In rev-vdW-DF2 it had the lowest surface energy of 19 endings of 9 low-index faces that aren't polar, each in its smallest cell, at chemical potentials midway between those of the film's equilibria with its two neighbouring solids. In rev-vdW-DF2's tests of this slab with Cl, CO and an adatom, a finer k-mesh than the energies' moved an energy of adsorption by up to 0.005 eV (0.3%), a wider cell (where the site was the same) by 0.04 eV (2.4%), and more held layers by 0.09 eV (5.5%), where the percentages are of those energies' mean size. Its outer atoms shift off their symmetric places, in patterns that lie within 0.02 eV a cell of one another. The film is taken to be this form of the crystal, though it may grow in another, or be amorphous.", "method": "Plane-wave PAW DFT in our DFT code. rev-vdW-DF2 made the structures and vibrations, from starts that learned potentials proposed, and r²SCAN+rVV10, optB88-vdW and RPBE are single points on those structures. optB88-vdW is close kin to rev-vdW-DF2, so their agreement shows little. RPBE has no dispersion, so it binds large fragments too weakly, to the slab and to each other. A star marks what is adsorbed. Energies are electronic, with no zero-point energy unless they say so. PET-MAD ran with D3 dispersion. The slab is W24Si60, with its lowest 48 atoms held, in a cell of 1.24 nm² by 30 Å, with a dipole correction. Its k-mesh is 2×2 shifted for structures and 3×3 for energies, which are extrapolated from a Gaussian smearing of 0.2 eV. Each energy had a search for lower electronic states. rev-vdW-DF2's also tested for a magnet, and the other methods have spin only where it found one. In a bond or a structure the slab's atoms are marked (s) and the layer's (l), and z is from the slab's highest atom under the layer alone. Atoms count as bonded within 1.22 times the sum of their covalent radii plus 0.1 Å, and hollows of different stacking aren't told apart. Wavenumbers are with the slab held still, so by the reduced mass the stretch of a bond to one of its atoms is too low, by up to about half where that atom is much the lighter. The layer is held still too, so the stretch of a heavy atom's bond to one of its light atoms can be several times too low. The layer's copies are spectators, and whatever the equation names is added to them. Every structure has that same count, which stay whole on the slab but are arranged anew, and its energy is taken against the layer alone, as its own search arranged it, which needn't be the lowest way. What is added can squeeze the spectators into the rest of a small cell, which can cost more than on a wide face at this coverage. Only a metal atom that is added, bare or in a complex, may bond to spectators, and not if one of its ligands is their like. Any other bond to one counts as another species, and so as another step. Whether such a layer would form, or last at a process's temperature, isn't tested here.", "the_layer_alone_in_rev-vdW-DF2": {"copies_by_their_bonds": {"Cl to 1 Si": 6}}, "known_errors": ["Against 9 binding energies of H, O and small molecules on Ru, Rh and Ir, derived from measurements, the mean absolute error was 0.33 eV (29% of the mean size) in rev-vdW-DF2, 0.49 (43%) in r²SCAN+rVV10, 0.33 (29%) in optB88-vdW and 0.29 (25%) in RPBE. In rev-vdW-DF2, all of them were too strong. RPBE's error is mostly that of NH₃ and two alkanes, which it binds too weakly or not at all. In rev-vdW-DF2, 7 differences between them of over 0.2 eV (0.61 on average) were 25% off, and 100% had the right sign. So rev-vdW-DF2 missed our pass mark (0.2 eV and 25%, with differences under 50% off and 85% right in sign). Trends between faces are barely tested. No measured case had a halogen, a precursor or a large ligand, or was on Mo or a compound.", "That check is of clean faces. Among spectators only two values were checked, water's binding among O on Ru and CO's barrier to burning among O on Rh (with 0.44 of a layer, against the measured 0.5), and the mean absolute error was 0.18 eV (20% of the mean size) in rev-vdW-DF2, 0.33 (37%) in r²SCAN+rVV10, 0.18 (21%) in optB88-vdW and 0.27 (30%) in RPBE. These are too few for a pass.", "A lower arrangement may exist. A fragment that is no step's reactant has seldom had such a start.", "Of 161 random states and tops on covered faces, a search twice as long from another seed found one lower by over 0.1 eV for 29 (18%), by 1.12 eV at most, and only a higher one for 25. It found one for 1 of the 2 that had none.", "In 14 random cases with no spin in the narrower cells, VASP's r²SCAN+rVV10 gave the saddles' heights over their two ends within 0.008 eV of this program's on average (1.0% of their mean size), and 0.04 eV at worst."], "search": "The learned potential PET-MAD relaxed 56 starts, and then 32 changes to the lowest. The starts brought the free molecule down onto the layer or into a hole in it, or took its poses from the clean face, so a lower form may lie behind a barrier. Another learned potential relaxed the lowest again. DFT relaxed 4 of the proposed structures.", "reaction": "SiCl4(g) → SiCl4*", "its_energy_eV": {"covered": {"rev-vdW-DF2": -0.26, "r²SCAN+rVV10": -0.28, "optB88-vdW": -0.37, "RPBE": 0.17, "range": "0.54 eV, 200% of their mean size (0.11 eV without RPBE)", "signs": "differ, but only by RPBE's"}, "clean": {"rev-vdW-DF2": -0.41, "r²SCAN+rVV10": -0.43, "optB88-vdW": -0.52, "RPBE": 0.23}}, "rise_from_the_clean_face_eV": {"rev-vdW-DF2": 0.15, "r²SCAN+rVV10": 0.14, "optB88-vdW": 0.15, "RPBE": -0.06, "range": "0.21 eV, 168% of their mean size (0.01 eV without RPBE)", "signs": "differ, but only by RPBE's"}, "in_rev-vdW-DF2": {"bonded": "it lies clear of the slab", "bonded_on_the_clean_face": "no bond to the slab", "bonds_to_the_slab_Å": "none, and the nearest contact is 4.55 Å", "own_bonds_Å": {"Cl1–Si2": 2.04, "Si2–Cl3": 2.04, "Si2–Cl4": 2.04, "Si2–Cl5": 2.04}, "bader_charge_e": 0.0, "bader_charges_e": {"Cl1": -0.71, "Si2": 2.87, "Cl3": -0.71, "Cl4": -0.72, "Cl5": -0.72}, "work_function_eV": {"the_layer_alone": 5.74, "with_it": 5.74}, "wavenumbers_cm-1": "4 17 23 24 32 40 139 141 207 208 208 396 585 586 593", "to_the_nearest_spectators_Å": ["Cl4–Cl(l) 3.54", "Cl1–Cl(l) 3.68", "Cl4–Cl(l) 3.70"], "structure_Å": "Cl1 0.00 0.00 5.40; Si2 1.61 -1.25 5.31; Cl3 3.30 -0.16 5.00; Cl4 1.36 -2.58 3.79; Cl5 1.77 -2.26 7.07; Cl(l) 1.36 -5.68 2.08; Cl(l) 1.27 0.94 2.07; Cl(l) 4.63 -2.40 2.08"}, "run_times": ["a search for a fragment's layers with the learned potential PET-MAD (102 atoms): 2,910 s on 16 vCPUs (AMD EPYC).", "anneals by molecular dynamics, and relaxations with a learned potential, and not DFT (90 atoms): 103 s on one shared H100.", "relaxations with a learned potential, and not DFT, 2 runs (90 to 95 atoms): 1 to 4 s each on one shared H100.", "rev-vdW-DF2 relaxation of a slab in our DFT code, 6 runs (90 to 95 atoms): 86 to 331 s each on 16 vCPUs (AMD EPYC, Intel Xeon).", "rev-vdW-DF2 single point on a slab in our DFT code, with a search for lower electronic states, 4 runs (90 to 95 atoms): 41 to 297 s each on 16 vCPUs (AMD EPYC, Intel Xeon).", "a search for a fragment's poses with the learned potential PET-MAD (89 atoms): 364 s on 16 vCPUs (AMD EPYC).", "a search for a fragment's poses among spectators with the learned potential PET-MAD (95 atoms): 306 s on 16 vCPUs (AMD EPYC).", "r²SCAN+rVV10 single point on a slab in our DFT code, with a search for lower electronic states, 2 runs (90 to 95 atoms): 106 to 245 s each on 16 vCPUs (AMD EPYC, Intel Xeon).", "optB88-vdW single point on a slab in our DFT code, with a search for lower electronic states, 2 runs (90 to 95 atoms): 45 to 71 s each on 16 vCPUs (AMD EPYC, Intel Xeon).", "RPBE single point on a slab in our DFT code, with a search for lower electronic states, 2 runs (90 to 95 atoms): 44 to 163 s each on 16 vCPUs (Intel Xeon).", "rev-vdW-DF2 force constants of an adsorbate by finite differences in our DFT code (95 atoms): 772 s on 16 vCPUs (Intel Xeon)."]}